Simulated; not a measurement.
{"formula": "La3BeScS7", "space_group": "P6_3", "property": "phonon spectrum", "method": {"name": "harmonic phonons by finite displacements in r²SCAN", "program": "The DFT code for the forces and phonopy 4.13 for the interpolation, with our own scripts for the force constants and sums", "known_error": "In our tests of r²SCAN on insulators without moments, the highest optical frequency at Γ, without any longitudinal shift, was typically 1.3% from the measured one (91 crystals) and the entropy at 298 K 1.2% (62), with nine in ten within about 6 and 4%, but one soft polar mode was 30% too low."}, "notes": ["The force constants are from frozen waves at 4 distinct wavevectors, on a superlattice that is at least 12 Å across.", "The LO–TO splitting is from Born charges and ε∞ found by perturbation theory with r²SCAN.", "The optical frequencies at Γ are without the shift of the longitudinal modes.", "The sums over the modes are given whether or not the crystal survives to each temperature, and leave out anharmonicity and thermal expansion.", "An instability between the calculated wavevectors could be missed, as could a weak one to a uniform strain.", "The Debye temperature is that of a Debye spectrum with the same mean frequency, and can lie far from the usual one, which rests on the sound waves.", "The dispersion's lines are in the reciprocal axes of the conventional cell, and run from Γ up to the wave that doubles the primitive cell. A point with * is interpolated, which is least sure for the lowest branches, and can make a real mode imaginary. At ζ = 0 the longitudinal modes have their shift for that direction.", "The remaining notes are on the crystal's structure and ground state.", "The gap in r²SCAN is typically 20 to 30% too narrow, by our tests."], "values": {"has_imaginary_modes": false, "highest_frequency_cm-1": 521, "optical_frequencies_at_gamma_cm-1": [55, 67, 67, 69, 69, 73, 74, 82, 82, 85, 93, 93, 117, 117, 137, 137, 142, 151, 151, 153, 158, 158, 163, 168, 171, 171, 172, 190, 190, 193, 193, 201, 201, 201, 201, 212, 212, 214, 216, 221, 221, 224, 224, 231, 231, 246, 246, 254, 259, 259, 281, 281, 283, 283, 283, 290, 305, 312, 319, 320, 351, 351, 381, 459, 459, 477, 477, 492, 501], "highest_longitudinal_frequency_at_gamma_cm-1": 518, "frequencies_at_zone_boundary_cm-1": {"M": [44, 44, 47, 48, 61, 64, 69, 70, 72, 76, 77, 82, 90, 93, 97, 109, 111, 114, 140, 143, 150, 151, 154, 157, 162, 166, 174, 175, 178, 186, 189, 191, 194, 197, 198, 201, 203, 203, 207, 212, 213, 217, 219, 222, 227, 229, 232, 237, 246, 247, 251, 255, 270, 272, 278, 284, 286, 299, 305, 312, 313, 318, 320, 349, 356, 381, 459, 474, 478, 481, 495, 498], "A": [48, 48, 52, 52, 71, 71, 73, 73, 76, 76, 96, 96, 98, 98, 107, 107, 124, 124, 134, 134, 140, 140, 158, 158, 164, 164, 165, 165, 188, 188, 192, 192, 194, 194, 194, 194, 204, 204, 204, 204, 217, 217, 221, 221, 226, 226, 238, 238, 241, 241, 282, 282, 284, 284, 287, 287, 298, 298, 302, 302, 304, 304, 322, 322, 345, 345, 469, 469, 469, 469, 520, 520], "L": [51, 51, 58, 58, 66, 66, 71, 71, 77, 77, 89, 89, 100, 100, 108, 108, 116, 116, 138, 138, 148, 148, 156, 156, 160, 160, 174, 174, 181, 181, 188, 188, 194, 194, 198, 198, 204, 204, 205, 205, 214, 214, 222, 222, 229, 229, 241, 241, 244, 244, 275, 275, 282, 282, 289, 289, 299, 299, 304, 304, 307, 307, 322, 322, 340, 340, 469, 469, 470, 470, 518, 518]}, "dispersion_cm-1": {"(ζ, 0, 0)": {"ζ = 0": [0, 0, 0, 55, 67, 67, 69, 69, 73, 74, 82, 82, 85, 93, 93, 117, 117, 137, 141, 142, 151, 151, 153, 158, 163, 168, 171, 171, 172, 189, 190, 190, 193, 199, 201, 201, 201, 205, 212, 212, 214, 216, 221, 222, 224, 224, 231, 243, 246, 246, 254, 259, 259, 281, 281, 283, 283, 290, 305, 308, 312, 319, 320, 351, 361, 381, 459, 477, 477, 480, 492, 501], "ζ = 1/4*": [25, 27, 43, 54, 61, 64, 69, 71, 72, 74, 78, 81, 83, 95, 98, 111, 113, 131, 138, 142, 150, 151, 155, 157, 163, 168, 170, 173, 174, 187, 189, 192, 195, 197, 198, 201, 202, 203, 209, 212, 215, 216, 220, 221, 226, 228, 230, 241, 246, 246, 252, 257, 264, 275, 280, 284, 286, 295, 305, 310, 312, 319, 320, 350, 358, 381, 459, 475, 478, 481, 493, 500], "ζ = 1/2": [44, 44, 47, 48, 61, 64, 69, 70, 72, 76, 77, 82, 90, 93, 97, 109, 111, 114, 140, 143, 150, 151, 154, 157, 162, 166, 174, 175, 178, 186, 189, 191, 194, 197, 198, 201, 203, 203, 207, 212, 213, 217, 219, 222, 227, 229, 232, 237, 246, 247, 251, 255, 270, 272, 278, 284, 286, 299, 305, 312, 313, 318, 320, 349, 356, 381, 459, 474, 478, 481, 495, 498]}, "(ζ, ζ, 0)": {"ζ = 0": [0, 0, 0, 55, 67, 67, 69, 69, 73, 74, 82, 82, 85, 93, 93, 117, 117, 137, 141, 142, 151, 151, 153, 158, 163, 168, 171, 171, 172, 189, 190, 190, 193, 199, 201, 201, 201, 205, 212, 212, 214, 216, 221, 222, 224, 224, 231, 243, 246, 246, 254, 259, 259, 281, 281, 283, 283, 290, 305, 308, 312, 319, 320, 351, 361, 381, 459, 477, 477, 480, 492, 501], "ζ = 1/3*": [44, 52, 52, 52, 59, 59, 67, 68, 68, 78, 78, 80, 93, 99, 101, 101, 118, 118, 121, 150, 150, 152, 152, 155, 160, 169, 169, 181, 183, 183, 188, 192, 195, 195, 200, 200, 200, 203, 208, 208, 215, 215, 224, 224, 225, 228, 235, 235, 246, 246, 250, 259, 259, 276, 284, 284, 285, 303, 303, 312, 315, 315, 320, 351, 351, 380, 460, 475, 475, 483, 497, 497], "ζ = 1/2": [44, 44, 47, 48, 61, 64, 69, 70, 72, 76, 77, 82, 90, 93, 97, 109, 111, 114, 140, 143, 150, 151, 154, 157, 162, 166, 174, 175, 178, 186, 189, 191, 194, 197, 198, 201, 203, 203, 207, 212, 213, 217, 219, 222, 227, 229, 232, 237, 246, 247, 251, 255, 270, 272, 278, 284, 286, 299, 305, 312, 313, 318, 320, 349, 356, 381, 459, 474, 478, 481, 495, 498]}, "(0, 0, ζ)": {"ζ = 0": [0, 0, 0, 57, 67, 67, 69, 69, 73, 81, 82, 82, 85, 93, 93, 117, 117, 137, 137, 142, 151, 151, 156, 158, 158, 164, 168, 171, 171, 176, 190, 190, 193, 193, 201, 201, 201, 212, 212, 214, 216, 221, 221, 224, 224, 231, 231, 246, 246, 254, 259, 259, 275, 281, 281, 283, 283, 283, 299, 305, 316, 319, 329, 351, 351, 381, 459, 459, 477, 477, 501, 518], "ζ = 1/4*": [36, 38, 57, 58, 59, 60, 65, 72, 74, 82, 83, 89, 91, 100, 110, 114, 122, 133, 135, 138, 144, 146, 147, 159, 161, 162, 165, 168, 168, 184, 189, 190, 192, 194, 197, 199, 205, 210, 213, 214, 218, 219, 222, 226, 230, 232, 236, 236, 237, 243, 266, 273, 275, 283, 284, 285, 287, 289, 297, 310, 313, 322, 329, 334, 338, 370, 462, 462, 475, 475, 509, 520], "ζ = 1/2": [48, 48, 52, 52, 71, 71, 73, 73, 76, 76, 96, 96, 98, 98, 107, 107, 124, 124, 134, 134, 140, 140, 158, 158, 164, 164, 165, 165, 188, 188, 192, 192, 194, 194, 194, 194, 204, 204, 204, 204, 217, 217, 221, 221, 226, 226, 238, 238, 241, 241, 282, 282, 284, 284, 287, 287, 298, 298, 302, 302, 304, 304, 322, 322, 345, 345, 469, 469, 469, 469, 520, 520]}}, "density_of_states": {"bin_width_cm-1": 40, "percent_of_modes": [1, 13, 10, 10, 16, 17, 9, 11, 5, 1, 0, 5, 3, 0]}, "mean_frequency_cm-1": 214, "mean_frequency_by_element_cm-1": {"La": 102, "Be": 445, "Sc": 231, "S": 226}, "debye_temperature_of_the_mean_frequency_K": 410, "widest_gap_cm-1": 78, "branch_groups": [{"branches": 66, "range_cm-1": [0, 381], "kinetic_energy_percent": {"S": 62, "La": 27}}, {"branches": 4, "range_cm-1": [459, 483], "kinetic_energy_percent": {"Be": 85, "S": 14}}, {"branches": 2, "range_cm-1": [492, 521], "kinetic_energy_percent": {"Be": 89, "S": 10}}], "zero_point_energy_meV_per_atom": 39.7, "vibrational_free_energy_meV_per_atom": {"50 K": 39, "100 K": 36, "200 K": 20, "298 K": -6, "600 K": -127, "1000 K": -346}, "vibrational_entropy_J_per_K_mol_atoms": {"50 K": 3.0, "100 K": 9.4, "200 K": 21.1, "298 K": 29.6, "600 K": 46.1, "1000 K": 58.6}, "isochoric_heat_capacity_J_per_K_mol_atoms": {"50 K": 5.7, "100 K": 13.1, "200 K": 20.1, "298 K": 22.4, "600 K": 24.3, "1000 K": 24.7}, "isochoric_specific_heat_at_298_K_J_per_g_K": 0.387, "mean_on_site_force_constant_N_per_m": {"La": 111, "Be": 111, "Sc": 166, "S": 107}, "rms_displacement_along_one_axis_at_298_K_Å": {"La": 0.096, "Be": 0.103, "Sc": 0.086, "S": 0.094}, "rms_displacement_along_one_axis_at_0_K_Å": {"La": 0.038, "Be": 0.07, "Sc": 0.046, "S": 0.052}, "rms_displacement_by_axis_at_298_K_Å": {"La": {"c": 0.108, "perpendicular to c": 0.09}, "Be": {"c": 0.096, "perpendicular to c": 0.106}, "Sc": {"c": 0.077, "perpendicular to c": 0.091}, "S": {"c": 0.095, "perpendicular to c": 0.093}}}, "structure": {"cell": {"a": 10.244, "c": 6.107}, "sites": [["La", "6c", 0.1398, 0.3942, 0], ["Be", "2b", "1/3", "2/3", 0.4121], ["Sc", "2a", 0, 0, 0.2916], ["S", "2b", "1/3", "2/3", 0.7605], ["S", "6c", 0.082, 0.2292, 0.5438], ["S", "6c", 0.1141, 0.5938, 0.2819]], "relaxed_in": "r²SCAN", "starting_structure": "a calculated one from the Materials Project"}, "ground_state": {"method": "r²SCAN", "program": "dft", "energy_above_hull_meV_per_atom": 59, "magnetic_order": "none"}, "notes_on_the_results": {"notes": ["The zone's boundary is listed only where a wave doubles the cell. The softest mode there has 65% of its kinetic energy on La and 29% on S."]}, "run_times": {"this_property": ["r²SCAN single point (24 atoms, 72 k-points): 58 s on 4 vCPUs (AMD EPYC).", "r²SCAN single point, 108 runs: from 29 s (24 atoms, 72 k-points) to 80 s (48 atoms, 36 k-points) on 16 vCPUs (AMD EPYC), summing to 97 min.", "r²SCAN DFPT permittivity and Born charges with their ground state (24 atoms, 45 k-points, further k-points of its own for the field's response): 5.1 min on 4 vCPUs (Intel Xeon).", "phonopy, phonon spectrum and thermal properties from given force constants (24 atoms): 6 s on 4 vCPUs (AMD EPYC).", "phonopy, phonon density of states from given force constants (24 atoms): 3 s on 4 vCPUs (AMD EPYC).", "phonopy, phonon dispersion from given force constants (24 atoms): 2 s on 4 vCPUs (AMD EPYC).", "Together these used 26 vCPU-hours."]}}